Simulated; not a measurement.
{"formula": "MgNb2Rh2", "space_group": "P4/mbm", "property": "orbital make-up of the electronic states", "method": {"name": "r²SCAN, with Löwdin's projections of the states", "program": "our DFT code", "known_error": "In our tests on 61 crystals, our DFT code and VASP agreed within 0.05 eV on a centre and 1 point on a share nine times in ten, but another choice of orbitals often changes a share by 10 to 60% of itself, and typically moves a centre by 0.1 eV, or by 0.3 for an early metal's d and 0.7 for a metal's p."}, "notes": ["Our DFT code projects the states on free atoms' orbitals, made orthogonal by Löwdin's method, and our own script averages over energy, so counts and shares are approximate.", "A shell's centre is the mean energy of the middle 80% of its filled states, over all its element's atoms, and its marks are the means around their 10% and 90% points. Its count includes its share of the bonds, so a formally empty shell has one too.", "Energies are from the Fermi level, and states are counted down to −12 eV, or −17 for Nb 4d. A shell may have gaps between its marks, so its centre is a mean and needn't be a level. Weight in a distant band can pull a mark far out, and the centre too.", "Densities of states are of both spins, and are converged to about 5%, except beside narrow peaks and in dips. Those at the Fermi level are averaged over about 0.1 eV, so beside a steep edge they take in its tail.", "The rest of the states lies in shells that aren't named, such as most elements' outer s, or in no orbital, as between the atoms. Most metals' empty p shells aren't projected on, so their neighbours' counts and shares take in part of that weight."], "values": {"filled_shells": {"Nb 4d": {"electrons_per_atom": 4.3, "centre_eV": -2.48, "lower_mark_eV": -4.8, "upper_mark_eV": -0.4}, "Rh 4d": {"electrons_per_atom": 8.2, "centre_eV": -3.25, "lower_mark_eV": -4.8, "upper_mark_eV": -1.5}}, "states_at_the_fermi_level_per_eV_per_atom": 0.68, "mean_states_per_eV_per_atom_in_ranges_from_the_fermi_level": {"−1.5 to 0 eV": 0.72, "−0.3 to 0 eV": 0.76, "0 to 0.3 eV": 0.55, "0 to 1.5 eV": 0.73}, "shares_at_the_fermi_level_percent": {"Nb 4d": 59, "Rh 4d": 25, "the rest": 15}, "states_at_the_fermi_level_per_eV_per_atom_of_its_element": {"Nb 4d": 1.01, "Rh 4d": 0.43}}, "structure": {"cell": {"a": 7.602, "c": 2.941}, "sites": [["Mg", "2a", 0, 0, 0], ["Nb", "4h", 0.1645, 0.6645, 0.5], ["Rh", "4g", 0.3696, 0.8696, 0]], "relaxed_in": "r²SCAN", "starting_structure": "a calculated one from the Alexandria database"}, "ground_state": {"method": "r²SCAN", "program": "our DFT code", "energy_above_hull_meV_per_atom": 143, "magnetic_order": "none"}, "notes_on_the_results": {"notes": ["Within 1.5 eV of the Fermi level the density of states, per eV and atom and averaged over about 0.1 eV, is highest (1.42) at +1.30 eV. Within 1.5 eV of the Fermi level it is lowest (0.45) at −1.25 eV."]}, "run_times": {"this_property": ["Our DFT code, r²SCAN single point with density of states (10 atoms, 300 k-points, 1,782-point k-mesh for the density of states): 23 s on 16 vCPUs (Intel Xeon)."]}}